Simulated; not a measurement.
{"formula": "ScRh2IrB", "space_group": "P4/mmm", "property": "Bader charges", "method": {"name": "r²SCAN, with Bader's analysis of the density", "program": "our DFT code", "known_error": "In our tests on over 100 crystals, our DFT code's and VASP's mean charges of an element differed by 0.01 e in the median, and by about 0.3 e at most, in perchlorates, where our DFT code's match a calculation with all the electrons."}, "notes": ["A Bader charge is not an oxidation state: in a salt it's usually smaller, and in an alloy it also counts how the atoms share the space.", "Our own script averages the atoms' charges, and gives any maximum of the density on a bond between two like atoms of a non-metal or metalloid to those atoms.", "Electrons between the atoms, as in an electride, count as an atom's unless the density has a maximum there.", "The values leave out spin–orbit coupling."], "structure": {"cell": {"a": 4.101, "c": 4.098}, "sites": [["Sc", "1a", 0, 0, 0], ["Rh", "2e", 0, 0.5, 0.5], ["Ir", "1c", 0.5, 0.5, 0], ["B", "1d", 0.5, 0.5, 0.5]], "relaxed_in": "r²SCAN", "starting_structure": "a calculated one from the Alexandria database"}, "values": {"mean_charges_e": {"Sc": 1.72, "Rh": -0.46, "Ir": -0.82, "B": 0.03}, "mean_basin_volumes_Å3": {"Sc": 10.0, "Rh": 16.9, "Ir": 19.4, "B": 5.7}}, "ground_state": {"method": "r²SCAN", "program": "our DFT code", "energy_above_hull_meV_per_atom": 18, "magnetic_order": "none"}, "run_times": {"this_property": ["Our DFT code, r²SCAN single point with Bader charges (5 atoms, 1,296 k-points): 22 s on 4 vCPUs (AMD EPYC)."]}}